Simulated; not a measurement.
{"material": "Na on GaAs(110)", "family": "semiconductors under one contact", "design": {"semiconductor": "GaAs", "face": "(110)", "contact": "Na"}, "name": "Na on GaAs(110)", "semiconductor": "GaAs", "semiconductor_face": "(110)", "contact": "Na", "contact_structure": "bcc", "contact_space_group": "Im-3m", "spin": "none, so any magnetic order is left out", "terminating_element": null, "segregated_element": null, "method": "Periodic cells of alternating semiconductor and contact, each with two interfaces and its own orientation of the contact, which takes the strain. The learned potential PET-MAD chose each cell's endings and arrangement. Our DFT code then relaxed all but the semiconductor's middle in r²SCAN (PAW, 480 eV). A barrier joins r²SCAN's Fermi level to the bulk's HSE06 band edges through the electrostatic potential in that middle, with spin–orbit coupling in the valence edge. It and the interface energy are means of the cell's two interfaces. The interface energy is against the bulk semiconductor and the strained contact, whose strain energy is the learned potential's, at the chemical potentials given, which are in the middle of any range that is left free, and against the pure element for any added atoms. That with no reservoir has each cell at the potentials that favour it least, of those that the two crystals allow. A relaxation has settled once its forces are under 0.12 eV/Å and the next step promises under 0.03 eV, or once they are under 0.35 eV/Å and two steps have gained under 0.03 eV.", "check_against_measurements": {"summary": "The calculated electron barriers were compared with 84 published values, for cleanly laid metals and a few silicides on 16 semiconductors, and their difference between two semiconductors under one contact was 0.42 eV off (root mean square), or 0.38 eV without two partly finished cases. Diamond, SiC, GaN and ZnO were then set aside, as their barriers had been 0.6 to 1.2 eV off in separate checks of changing the contact, and on the other eleven it was 0.30 eV off, against 0.58 eV for predicting none, with barriers that were 0.16 eV too low on average, and nearly 0.4 eV on ZnS, ZnTe and CdTe. The difference between two contacts on one III–V crystal was worse than predicting none, and so was that between two nitrides or other such compounds on Si or Ge. On Ge, counting a later comparison, six of the seven contacts that were calculated under 0.35 eV measure 0.49 to 0.60. The ordered alloys, InAs, GaSb, AlSb, AlP, BP, BAs, BeTe, CdSe, the polar faces of CdS, compound contacts on any of these but Si and Ge, hole barriers, interface energies and the effect of changing the face are unchecked.", "properties": {"electron barrier": {"bar": "missed, with an error in a change of 0.42 eV, against a bar of 0.40 and 1.50 for predicting no change, once two partly finished cases are counted", "least_change_taken_as_resolved": "0.45 eV"}}, "failed": {"a barrier's change between two contacts on one III–V crystal": "an error in a change of 0.22 eV, against a bar of 0.40 and 0.17 for predicting no change", "a barrier's change between two nitrides or other such compounds on Si or Ge": "an error in a change of 0.36 eV, against a bar of 0.40 and 0.26 for predicting no change"}}, "notes": ["arsenic's chemical potential is against its layers as r²SCAN relaxed them, which lie much further apart than in grey arsenic", "every interface is clean and at 0 K; the search lets the outer 3 to 4 Å of each crystal mix, which for a reactive metal can take up most or all of the contact, as that may be only 11 Å thick", "the search is short and can miss the lowest arrangement, and the barriers have no image lowering or band bending", "the k-mesh is shifted to leave out the zone's centre, so states at a band's very edge aren't sampled; a negative barrier means that the Fermi level lies in the band, and its size is rough", "VASP supplied the band edges' small steps from the k-mesh to the true extrema, and the spin–orbit shift"], "caution": "Some of these results are doubtful; see the notes after them.", "electron_barrier_eV": 0.59, "hole_barrier_eV": 0.63, "hse06_band_gap_eV": 1.23, "interface_energy_J_per_m2": -0.73, "interface_energy_with_no_reservoir_J_per_m2": -0.47, "values_are": "means over the cells", "cells_without_a_result": 0, "barrier_standard_error_eV": 0.22, "barrier_standard_error_is": "from the difference between a cell's two interfaces", "chemical_potentials_against_the_elements_eV": {"Ga": -0.45, "As": -0.45, "Na": 0.0}, "cells": [{"contact_face": "(100)", "contact_strains_percent": [0.7, -5.1], "area_angstrom2": 68.2, "formula": "As42Ga36Na28", "electron_barrier_eV": 0.64, "hole_barrier_eV": 0.59, "interface_energy_J_per_m2": -0.9, "rough_electron_barriers_at_the_semiconductors_upper_and_lower_faces_from_the_field_in_its_middle_eV": [0.95, 0.33], "k_mesh": [6, 2, 1], "largest_force_eV_per_angstrom": 0.299, "relaxation_settled": true, "thickest_mixed_layer_angstrom": 4.9, "contact_atoms": 28, "contact_atoms_over_3.6_angstrom_from_the_semiconductors": 0, "structure_from_the_learned_potential": {"lattice_angstrom": [[0.0, 5.671, 0.0], [-12.029, 0.0, 0.0], [2.648, -0.343, 37.568]], "species": ["As", "As", "Na", "Na", "Na", "Na", "Na", "As", "Na", "Na", "Na", "As", "As", "Ga", "As", "Ga", "Ga", "Ga", "Ga", "Ga", "As", "As", "As", "Ga", "As", "Ga", "As", "Ga", "As", "Ga", "As", "Ga", "As", "Ga", "As", "Ga", "As", "Ga", "As", "Ga", "As", "Ga", "As", "Ga", "As", "Ga", "As", "Ga", "As", "Ga", "As", "Ga", "As", "Ga", "As", "Ga", "As", "Ga", "As", "Ga", "As", "Ga", "As", "Ga", "As", "As", "As", "As", "Ga", "Ga", "Ga", "Ga", "Ga", "As", "Ga", "As", "As", "Ga", "Ga", "As", "Ga", "As", "Na", "As", "Na", "Na", "Na", "As", "Na", "Na", "Na", "Na", "As", "As", "Na", "Na", "Na", "Na", "Na", "Na", "Na", "Na", "Na", "Na", "Na", "Na"], "cartesian_positions_angstrom": [[-8.154, 1.539, -15.363], [-4.306, 4.136, -14.02], [-9.901, 3.598, -14.25], [-2.7, 0.936, -13.484], [-5.936, 4.066, -11.581], [-5.878, 6.974, -13.153], [-9.152, 0.719, -12.74], [-11.94, 5.011, -12.712], [-12.029, 2.194, -12.122], [-2.565, 4.062, -11.575], [-9.906, 4.018, -10.821], [-6.028, 1.597, -10.117], [-2.047, 1.505, -10.18], [-0.028, 5.746, -10.107], [-9.98, 1.417, -10.042], [-4.065, 0.398, -9.563], [-7.881, -0.041, -10.209], [-1.953, 2.809, -8.039], [-6.082, 2.862, -7.987], [-9.982, 2.79, -8.012], [0.017, 4.25, -8.104], [-4.001, 4.224, -8.028], [-8.024, 4.318, -8.052], [0.0, 0.0, -6.015], [-2.005, 1.418, -6.015], [-8.019, 0.0, -6.015], [-10.024, 1.418, -6.015], [-4.01, 0.0, -6.015], [-6.015, 1.418, -6.015], [-10.024, 2.835, -4.01], [0.0, 4.253, -4.01], [-6.015, 2.835, -4.01], [-8.019, 4.253, -4.01], [-2.005, 2.835, -4.01], [-4.01, 4.253, -4.01], [-8.019, 0.0, -2.005], [-10.024, 1.418, -2.005], [-4.01, 0.0, -2.005], [-6.015, 1.418, -2.005], [0.0, 0.0, -2.005], [-2.005, 1.418, -2.005], [-6.015, 2.835, 0.0], [-8.019, 4.253, 0.0], [-2.005, 2.835, 0.0], [-4.01, 4.253, 0.0], [-10.024, 2.835, 0.0], [-12.029, 4.253, 0.0], [-4.01, 0.0, 2.005], [-6.015, 1.418, 2.005], [0.0, 0.0, 2.005], [-2.005, 1.418, 2.005], [-8.019, 0.0, 2.005], [-10.024, 1.418, 2.005], [-2.005, 2.835, 4.01], [-4.01, 4.253, 4.01], [-10.024, 2.835, 4.01], [-12.029, 4.253, 4.01], [-6.015, 2.835, 4.01], [-8.019, 4.253, 4.01], [0.0, 0.0, 6.015], [-2.005, 1.418, 6.015], [-8.019, 0.0, 6.015], [-10.024, 1.418, 6.015], [-4.01, 0.0, 6.015], [-6.015, 1.418, 6.015], [-8.042, 4.252, 7.965], [-4.012, 4.283, 8.031], [0.016, 4.238, 8.083], [-6.028, 2.879, 7.942], [-10.007, 2.783, 8.054], [-2.0, 2.826, 8.078], [-7.792, 5.497, 10.044], [-4.077, 5.756, 10.006], [-6.104, 1.585, 9.979], [0.011, 5.604, 10.146], [-9.906, 1.274, 10.102], [-2.004, 1.422, 10.176], [-6.714, 3.664, 11.42], [-9.917, 2.858, 11.945], [-4.285, 4.395, 12.032], [-2.207, 2.892, 12.207], [-11.979, 4.226, 12.286], [-4.982, 1.459, 12.707], [-8.031, 2.867, 13.443], [-8.741, 5.734, 14.01], [-11.925, 1.156, 13.799], [-2.457, 5.12, 14.11], [-2.573, 2.221, 14.714], [-5.453, 3.897, 14.64], [-11.512, 3.757, 15.287], [-8.352, 2.925, 16.261], [-4.996, 1.218, 16.455], [-10.437, 0.772, 16.541], [-5.882, 4.048, 17.48], [-1.166, 1.086, 17.164], [-10.73, 4.01, 18.332], [-8.026, 0.17, 17.946], [-3.05, 3.71, 17.38], [-4.844, 0.058, 19.595], [-1.292, 4.404, 20.63], [-10.98, 1.204, 19.66], [-6.701, 2.878, 19.98], [-8.402, 0.343, 21.97], [-4.335, 4.067, 22.564], [-2.521, 1.672, 21.511], [-10.881, 3.591, 22.547]]}, "structure_relaxed_in_r2scan": {"lattice_angstrom": [[0.0, 5.671, 0.0], [-12.029, 0.0, 0.0], [2.833, -0.326, 37.659]], "species": ["As", "As", "Na", "Na", "Na", "Na", "Na", "As", "Na", "Na", "Na", "As", "As", "Ga", "As", "Ga", "Ga", "Ga", "Ga", "Ga", "As", "As", "As", "Ga", "As", "Ga", "As", "Ga", "As", "Ga", "As", "Ga", "As", "Ga", "As", "Ga", "As", "Ga", "As", "Ga", "As", "Ga", "As", "Ga", "As", "Ga", "As", "Ga", "As", "Ga", "As", "Ga", "As", "Ga", "As", "Ga", "As", "Ga", "As", "Ga", "As", "Ga", "As", "Ga", "As", "As", "As", "As", "Ga", "Ga", "Ga", "Ga", "Ga", "As", "Ga", "As", "As", "Ga", "Ga", "As", "Ga", "As", "Na", "As", "Na", "Na", "Na", "As", "Na", "Na", "Na", "Na", "As", "As", "Na", "Na", "Na", "Na", "Na", "Na", "Na", "Na", "Na", "Na", "Na", "Na"], "cartesian_positions_angstrom": [[-8.262, 1.489, -15.383], [-4.295, 3.881, -14.058], [-9.998, 3.616, -14.338], [-2.874, 0.85, -13.302], [-5.85, 4.135, -11.491], [-6.078, 7.137, -13.085], [-9.234, 0.724, -12.743], [-11.988, 5.017, -12.69], [-12.048, 2.206, -12.052], [-2.565, 3.98, -11.536], [-9.827, 3.995, -10.859], [-6.002, 1.615, -10.103], [-2.03, 1.501, -10.132], [-0.041, 5.72, -10.078], [-10.0, 1.407, -10.028], [-4.055, 0.263, -9.758], [-7.875, 0.044, -10.19], [-1.981, 2.814, -8.023], [-6.054, 2.865, -7.982], [-9.986, 2.797, -8.009], [0.014, 4.243, -8.08], [-4.002, 4.24, -8.012], [-8.021, 4.318, -8.068], [0.0, 0.0, -6.015], [-2.005, 1.418, -6.015], [-8.019, 0.0, -6.015], [-10.024, 1.418, -6.015], [-4.01, 0.0, -6.015], [-6.015, 1.418, -6.015], [-10.024, 2.835, -4.01], [0.0, 4.253, -4.01], [-6.015, 2.835, -4.01], [-8.019, 4.253, -4.01], [-2.005, 2.835, -4.01], [-4.01, 4.253, -4.01], [-8.019, 0.0, -2.005], [-10.024, 1.418, -2.005], [-4.01, 0.0, -2.005], [-6.015, 1.418, -2.005], [0.0, 0.0, -2.005], [-2.005, 1.418, -2.005], [-6.015, 2.835, 0.0], [-8.019, 4.253, 0.0], [-2.005, 2.835, 0.0], [-4.01, 4.253, 0.0], [-10.024, 2.835, 0.0], [-12.029, 4.253, 0.0], [-4.01, 0.0, 2.005], [-6.015, 1.418, 2.005], [0.0, 0.0, 2.005], [-2.005, 1.418, 2.005], [-8.019, 0.0, 2.005], [-10.024, 1.418, 2.005], [-2.005, 2.835, 4.01], [-4.01, 4.253, 4.01], [-10.024, 2.835, 4.01], [-12.029, 4.253, 4.01], [-6.015, 2.835, 4.01], [-8.019, 4.253, 4.01], [0.0, 0.0, 6.015], [-2.005, 1.418, 6.015], [-8.019, 0.0, 6.015], [-10.024, 1.418, 6.015], [-4.01, 0.0, 6.015], [-6.015, 1.418, 6.015], [-8.068, 4.244, 7.959], [-4.048, 4.264, 8.014], [0.003, 4.268, 8.057], [-6.076, 2.837, 7.991], [-10.03, 2.78, 8.053], [-2.017, 2.863, 8.062], [-8.048, 5.362, 10.143], [-4.106, 5.768, 9.959], [-6.197, 1.471, 10.007], [-0.002, 5.7, 10.082], [-9.948, 1.415, 10.127], [-2.047, 1.464, 10.131], [-6.588, 3.59, 11.427], [-9.513, 3.553, 11.529], [-4.249, 4.413, 11.99], [-2.159, 3.033, 12.104], [-11.982, 4.32, 12.157], [-4.908, 1.479, 12.697], [-7.896, 2.877, 13.449], [-8.549, 5.756, 13.826], [-11.574, 1.462, 12.928], [-2.236, 5.352, 13.851], [-2.445, 2.394, 14.657], [-5.356, 3.952, 14.634], [-11.349, 3.889, 14.953], [-8.153, 2.889, 16.209], [-4.834, 1.253, 16.417], [-10.258, 0.817, 16.644], [-5.74, 3.989, 17.565], [-0.996, 1.092, 16.796], [-10.757, 3.842, 18.02], [-7.871, 0.104, 17.974], [-2.915, 3.764, 17.279], [-4.707, 0.043, 19.634], [-1.145, 4.344, 20.739], [-10.835, 1.1, 19.558], [-6.616, 2.857, 20.037], [-8.341, 0.369, 22.11], [-4.182, 4.087, 22.759], [-2.511, 1.621, 21.572], [-10.713, 3.503, 22.714]]}}, {"contact_face": "(110)", "contact_strains_percent": [6.4, -3.2], "area_angstrom2": 91.0, "formula": "As52Ga47Na35", "electron_barrier_eV": 0.54, "hole_barrier_eV": 0.68, "interface_energy_J_per_m2": -0.55, "rough_electron_barriers_at_the_semiconductors_upper_and_lower_faces_from_the_field_in_its_middle_eV": [0.24, 0.85], "k_mesh": [4, 2, 1], "largest_force_eV_per_angstrom": 0.064, "relaxation_settled": true, "thickest_mixed_layer_angstrom": 4.4, "contact_atoms": 35, "contact_atoms_over_3.6_angstrom_from_the_semiconductors": 4, "structure_from_the_learned_potential": {"lattice_angstrom": [[4.01, 5.671, 0.0], [-12.029, 5.671, 0.0], [0.103, -1.016, 36.439]], "species": ["As", "As", "As", "Na", "Na", "Na", "Na", "As", "Na", "Na", "Na", "Ga", "As", "As", "As", "As", "Ga", "Ga", "Ga", "Ga", "Ga", "Ga", "Ga", "Ga", "As", "As", "As", "As", "Ga", "As", "Ga", "As", "Ga", "As", "Ga", "As", "Ga", "As", "Ga", "As", "Ga", "As", "Ga", "As", "Ga", "As", "Ga", "As", "Ga", "As", "Ga", "As", "Ga", "As", "Ga", "As", "Ga", "As", "Ga", "As", "Ga", "As", "Ga", "As", "Ga", "As", "Ga", "As", "Ga", "As", "Ga", "As", "Ga", "As", "Ga", "As", "Ga", "As", "Ga", "As", "Ga", "As", "Ga", "As", "As", "As", "As", "As", "Ga", "Ga", "Ga", "Ga", "Ga", "Ga", "Ga", "As", "As", "Ga", "As", "As", "Na", "Ga", "Ga", "Na", "As", "Na", "Na", "Na", "Na", "Na", "As", "As", "As", "Na", "Na", "Na", "Na", "Na", "Na", "Na", "Na", "Na", "Na", "Na", "Na", "Na", "Na", "Na", "Na", "Na", "Na", "Na", "Na", "Na"], "cartesian_positions_angstrom": [[-11.738, 6.764, -15.097], [0.123, 5.128, -12.72], [-4.115, 9.578, -14.206], [1.949, 4.033, -10.766], [-0.276, 7.877, -12.057], [-9.433, 6.517, -13.295], [-3.908, 7.658, -12.078], [-4.542, 4.944, -12.425], [-0.109, 2.191, -12.392], [-6.086, 9.717, -11.554], [-2.074, 4.232, -11.088], [-6.948, 4.728, -12.18], [-6.047, 7.332, -10.036], [-1.944, 1.556, -10.11], [-2.107, 7.161, -10.018], [-9.97, 7.047, -10.197], [-4.208, 5.788, -9.898], [-7.882, 5.732, -10.034], [0.002, 5.92, -10.035], [-11.992, 5.647, -10.147], [-9.973, 8.422, -8.057], [-6.03, 8.566, -7.964], [-2.043, 8.497, -7.997], [-1.966, 2.817, -8.033], [-4.028, 4.218, -8.031], [0.045, 4.264, -8.113], [-8.035, 9.969, -8.038], [-8.011, 4.29, -8.027], [-8.019, 5.671, -6.015], [-6.015, 7.088, -6.015], [-4.01, 5.671, -6.015], [-2.005, 7.088, -6.015], [0.0, 0.0, -6.015], [-10.024, 7.088, -6.015], [0.0, 5.671, -6.015], [-2.005, 1.418, -6.015], [-6.015, 8.506, -4.01], [-8.019, 4.253, -4.01], [-6.015, 2.835, -4.01], [-4.01, 4.253, -4.01], [2.005, 2.835, -4.01], [-8.019, 9.924, -4.01], [-2.005, 2.835, -4.01], [0.0, 4.253, -4.01], [-8.019, 5.671, -2.005], [-6.015, 7.088, -2.005], [-4.01, 5.671, -2.005], [-2.005, 7.088, -2.005], [-12.029, 5.671, -2.005], [-10.024, 7.088, -2.005], [0.0, 5.671, -2.005], [-2.005, 1.418, -2.005], [-6.015, 8.506, 0.0], [-8.019, 4.253, 0.0], [-6.015, 2.835, 0.0], [-4.01, 4.253, 0.0], [2.005, 2.835, 0.0], [-8.019, 9.924, 0.0], [-2.005, 2.835, 0.0], [0.0, 4.253, 0.0], [-8.019, 5.671, 2.005], [-6.015, 7.088, 2.005], [-4.01, 5.671, 2.005], [-2.005, 7.088, 2.005], [0.0, 0.0, 2.005], [-10.024, 7.088, 2.005], [0.0, 5.671, 2.005], [-2.005, 1.418, 2.005], [-6.015, 8.506, 4.01], [-8.019, 4.253, 4.01], [-6.015, 2.835, 4.01], [-4.01, 4.253, 4.01], [-10.024, 8.506, 4.01], [-8.019, 9.924, 4.01], [-2.005, 2.835, 4.01], [0.0, 4.253, 4.01], [-8.019, 5.671, 6.015], [-6.015, 7.088, 6.015], [-4.01, 5.671, 6.015], [-2.005, 7.088, 6.015], [0.0, 0.0, 6.015], [-10.024, 7.088, 6.015], [0.0, 5.671, 6.015], [-2.005, 1.418, 6.015], [0.035, 4.218, 7.956], [-4.04, 4.235, 8.035], [-8.008, 9.964, 8.011], [-8.044, 4.276, 8.13], [-9.977, 8.508, 7.989], [-1.984, 2.824, 8.011], [-6.042, 8.495, 8.059], [-2.042, 8.437, 8.061], [-4.011, 6.07, 9.61], [0.388, 5.382, 10.048], [-8.047, 11.507, 9.912], [-10.113, 7.323, 10.126], [-2.042, 1.571, 10.084], [-8.467, 5.484, 10.326], [-1.847, 6.955, 10.15], [-6.083, 7.151, 10.259], [-5.911, 4.033, 11.022], [1.584, 3.733, 11.742], [-5.727, 9.226, 11.859], [-2.075, 4.189, 11.346], [-8.042, 10.221, 11.969], [-0.746, 1.548, 12.674], [-0.031, 7.22, 12.461], [-3.559, 7.037, 12.577], [-9.952, 6.281, 13.229], [-6.511, 6.188, 13.266], [-4.196, 4.285, 13.432], [0.92, 3.318, 14.125], [-5.179, 8.74, 14.315], [-9.215, 4.938, 16.517], [-11.196, 8.049, 16.83], [-1.8, 3.976, 14.948], [-4.254, 6.143, 15.755], [-8.189, 9.322, 14.6], [1.368, 5.846, 15.659], [-2.166, 8.887, 15.242], [-9.334, 6.76, 19.818], [-0.79, 5.777, 18.474], [-3.889, 6.797, 19.588], [-6.86, 7.651, 17.18], [-8.72, 10.846, 18.73], [-3.047, 3.08, 18.46], [-6.67, 4.4, 18.956], [-8.849, 9.445, 23.023], [1.501, 5.993, 21.608], [-1.216, 8.367, 21.476], [-10.245, 3.463, 20.462], [-11.951, 8.511, 21.042], [-2.254, 4.72, 22.237], [-5.97, 6.06, 22.279]]}, "structure_relaxed_in_r2scan": {"lattice_angstrom": [[4.01, 5.671, 0.0], [-12.029, 5.671, 0.0], [0.116, -0.961, 36.456]], "species": ["As", "As", "As", "Na", "Na", "Na", "Na", "As", "Na", "Na", "Na", "Ga", "As", "As", "As", "As", "Ga", "Ga", "Ga", "Ga", "Ga", "Ga", "Ga", "Ga", "As", "As", "As", "As", "Ga", "As", "Ga", "As", "Ga", "As", "Ga", "As", "Ga", "As", "Ga", "As", "Ga", "As", "Ga", "As", "Ga", "As", "Ga", "As", "Ga", "As", "Ga", "As", "Ga", "As", "Ga", "As", "Ga", "As", "Ga", "As", "Ga", "As", "Ga", "As", "Ga", "As", "Ga", "As", "Ga", "As", "Ga", "As", "Ga", "As", "Ga", "As", "Ga", "As", "Ga", "As", "Ga", "As", "Ga", "As", "As", "As", "As", "As", "Ga", "Ga", "Ga", "Ga", "Ga", "Ga", "Ga", "As", "As", "Ga", "As", "As", "Na", "Ga", "Ga", "Na", "As", "Na", "Na", "Na", "Na", "Na", "As", "As", "As", "Na", "Na", "Na", "Na", "Na", "Na", "Na", "Na", "Na", "Na", "Na", "Na", "Na", "Na", "Na", "Na", "Na", "Na", "Na", "Na", "Na"], "cartesian_positions_angstrom": [[-11.778, 6.763, -15.109], [0.103, 5.11, -12.684], [-4.124, 9.639, -14.176], [1.936, 3.996, -10.756], [-0.239, 7.87, -12.054], [-9.479, 6.555, -13.297], [-3.878, 7.659, -12.084], [-4.553, 4.951, -12.388], [-0.165, 2.191, -12.426], [-6.072, 9.685, -11.618], [-2.08, 4.234, -11.017], [-6.956, 4.723, -12.133], [-6.061, 7.331, -10.028], [-1.936, 1.538, -10.104], [-2.098, 7.165, -10.009], [-9.964, 7.026, -10.174], [-4.212, 5.797, -9.886], [-7.887, 5.707, -10.001], [0.01, 5.909, -10.027], [-11.975, 5.606, -10.23], [-9.958, 8.42, -8.057], [-6.054, 8.577, -7.961], [-2.038, 8.5, -7.992], [-1.962, 2.806, -8.034], [-4.021, 4.218, -8.015], [0.048, 4.255, -8.096], [-8.044, 9.986, -8.036], [-8.016, 4.275, -7.997], [-8.019, 5.671, -6.015], [-6.015, 7.088, -6.015], [-4.01, 5.671, -6.015], [-2.005, 7.088, -6.015], [0.0, 0.0, -6.015], [-10.024, 7.088, -6.015], [0.0, 5.671, -6.015], [-2.005, 1.418, -6.015], [-6.015, 8.506, -4.01], [-8.019, 4.253, -4.01], [-6.015, 2.835, -4.01], [-4.01, 4.253, -4.01], [2.005, 2.835, -4.01], [-8.019, 9.924, -4.01], [-2.005, 2.835, -4.01], [0.0, 4.253, -4.01], [-8.019, 5.671, -2.005], [-6.015, 7.088, -2.005], [-4.01, 5.671, -2.005], [-2.005, 7.088, -2.005], [-12.029, 5.671, -2.005], [-10.024, 7.088, -2.005], [0.0, 5.671, -2.005], [-2.005, 1.418, -2.005], [-6.015, 8.506, 0.0], [-8.019, 4.253, 0.0], [-6.015, 2.835, 0.0], [-4.01, 4.253, 0.0], [2.005, 2.835, 0.0], [-8.019, 9.924, 0.0], [-2.005, 2.835, 0.0], [0.0, 4.253, 0.0], [-8.019, 5.671, 2.005], [-6.015, 7.088, 2.005], [-4.01, 5.671, 2.005], [-2.005, 7.088, 2.005], [0.0, 0.0, 2.005], [-10.024, 7.088, 2.005], [0.0, 5.671, 2.005], [-2.005, 1.418, 2.005], [-6.015, 8.506, 4.01], [-8.019, 4.253, 4.01], [-6.015, 2.835, 4.01], [-4.01, 4.253, 4.01], [-10.024, 8.506, 4.01], [-8.019, 9.924, 4.01], [-2.005, 2.835, 4.01], [0.0, 4.253, 4.01], [-8.019, 5.671, 6.015], [-6.015, 7.088, 6.015], [-4.01, 5.671, 6.015], [-2.005, 7.088, 6.015], [0.0, 0.0, 6.015], [-10.024, 7.088, 6.015], [0.0, 5.671, 6.015], [-2.005, 1.418, 6.015], [0.03, 4.221, 7.934], [-4.036, 4.226, 8.032], [-8.006, 9.967, 8.011], [-8.036, 4.285, 8.12], [-9.981, 8.513, 7.983], [-1.986, 2.826, 8.016], [-6.027, 8.502, 8.05], [-2.039, 8.434, 8.057], [-4.001, 6.012, 9.689], [0.37, 5.411, 10.018], [-8.036, 11.523, 9.91], [-10.105, 7.33, 10.108], [-2.024, 1.57, 10.085], [-8.424, 5.517, 10.341], [-1.826, 6.945, 10.133], [-6.073, 7.177, 10.238], [-5.917, 4.021, 11.014], [1.558, 3.732, 11.69], [-5.728, 9.226, 11.848], [-1.998, 4.162, 11.433], [-8.042, 10.178, 11.927], [-0.802, 1.453, 12.742], [-0.053, 7.258, 12.482], [-3.547, 7.075, 12.566], [-9.994, 6.275, 13.291], [-6.49, 6.238, 13.292], [-4.2, 4.35, 13.332], [0.857, 3.375, 14.016], [-5.147, 8.808, 14.246], [-9.184, 4.847, 16.557], [-11.264, 8.02, 16.753], [-1.883, 3.898, 15.01], [-4.156, 6.199, 15.781], [-8.221, 9.355, 14.625], [1.234, 5.793, 15.748], [-2.076, 8.927, 15.315], [-9.378, 6.692, 19.751], [-0.834, 5.768, 18.499], [-3.86, 6.884, 19.532], [-6.852, 7.633, 17.278], [-8.734, 10.9, 18.741], [-3.057, 3.092, 18.454], [-6.557, 4.403, 18.904], [-8.871, 9.539, 23.078], [1.457, 6.035, 21.535], [-1.231, 8.33, 21.515], [-10.327, 3.428, 20.561], [-11.948, 8.562, 20.994], [-2.257, 4.659, 22.221], [-5.885, 5.982, 22.179]]}}], "notes_on_the_results": {"notes": ["in cells 1 and 2 the two interfaces together are rich in the semiconductor's anions, as the search could choose among a face's endings and add atoms; a real contact with fewer to draw on could have another barrier", "in cell 1 none of the contact's atoms is clear of the semiconductor's, so the Fermi level is the reacted layer's, which needn't be a metal", "in all of its cells the two crystals have mixed, so the interface isn't abrupt: the barrier there is that of the mixed layer found, and not of the contact's own crystal and face, and the interface energy includes the heat of that reaction, as far as this thin cell and short search let it go", "the search could add or remove atoms at the chemical potentials given, as if from a reservoir, and the interface energy includes what that gained; had the two crystals been their only source, with pure elements left over, the same cells would give −0.47 J/m², or less if those elements reacted in turn", "in cells 1 and 2 the thin contact has sheared, changed its structure or lost its order, as most atoms in its middle have left its crystal's sites, and the interface energy includes what that gained", "the calculated gap is 0.2 to 0.4 eV narrower than the measured one"]}, "run_times": ["structure search with the learned potential PET-MAD, 4 runs (75 to 134 atoms): 233 to 453 s each on 16 vCPUs (AMD EPYC).", "r²SCAN relaxation in our DFT code, 2 runs (106 to 134 atoms): 316 to 340 s each on 16 vCPUs (AMD EPYC).", "r²SCAN single point in our DFT code (106 atoms): 366 s on 16 vCPUs (AMD EPYC).", "r²SCAN single point in our DFT code (134 atoms): 125 s on 16 vCPUs (AMD EPYC)."]}